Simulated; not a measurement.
{"formula": "Nb4CN", "space_group": "C2/m", "property": "electric field gradients and quadrupole couplings", "method": {"name": "r²SCAN", "program": "dft", "known_error": "In our tests on 74 crystals, 83 quadrupole couplings of various elements lay typically 10% from the measured ones, and within 25% four times in five, though small ones can be far off."}, "notes": ["The gradients are for atoms at rest. Vzz is the tensor's principal value of largest size. A coupling is the size of eQVzz/h, for the isotope's tabulated quadrupole moment Q (Stone, IAEA, INDC(NDS)-0833, 2021). A site's number counts its element's sites in the structure's order."], "caution": "Some of these results are doubtful; see the notes after them.", "structure": {"cell": {"a": 11.223, "b": 3.129, "c": 5.42, "beta": 118.88}, "sites": [["Nb", "4i", 0.1252, 0, 0.7927], ["Nb", "4i", 0.3755, 0, 0.7081], ["C", "2a", 0, 0, 0], ["N", "2d", 0, 0.5, 0.5]], "relaxed_in": "r²SCAN", "starting_structure": "a calculated one from the Alexandria database"}, "values": {"sites": {"Nb1": {"Vzz_1e21_V_per_m2": -5.04, "asymmetry": 0.5, "Vzz_axis": "along a", "isotope": "93Nb", "quadrupole_coupling_size_MHz": 39.0, "highest_NQR_line_MHz": 6.36}, "Nb2": {"Vzz_1e21_V_per_m2": 4.37, "asymmetry": 0.76, "Vzz_axis": "at 16° to its shortest bond (to N)", "isotope": "93Nb", "quadrupole_coupling_size_MHz": 33.8, "highest_NQR_line_MHz": 5.36}, "C": {"Vzz_1e21_V_per_m2": 0.09, "asymmetry": 0.82}, "N": {"Vzz_1e21_V_per_m2": 0.27, "asymmetry": 0.8, "isotope": "14N", "quadrupole_coupling_size_MHz": 0.136, "highest_NQR_line_MHz": 0.129}}}, "ground_state": {"method": "r²SCAN", "program": "dft", "energy_above_hull_meV_per_atom": 53, "magnetic_order": "none"}, "notes_on_the_results": {"notes": ["By Löwdin's projections, Nb1's d orbitals hold 4.05 electrons, and dxy + dx²−y² − (dxz + dyz)/2 − dz² is −0.12, with z along the axis of Vzz; Nb2's d orbitals hold 4.07 electrons, and dxy + dx²−y² − (dxz + dyz)/2 − dz² is +0.12, with z along the axis of Vzz. These counts move charge from anions to cations, so they compare only between sites with like neighbours, and to about 0.03 electron. A positive imbalance makes Vzz more positive, but uneven p orbitals, which aren't counted, often outweigh it.", "At C and N, a coarser mesh of k-points may change the gradient by up to a quarter, or by 0.04 × 10²¹ V/m² where it is small.", "Where the asymmetry is near 1, Vzz's sign and axis say little."]}, "run_times": {"this_property": ["r²SCAN single point with electric field gradients, 2 runs (6 atoms): 8 s (2,304 k-points) and 15 s (5,445 k-points) on 16 vCPUs (AMD EPYC).", "r²SCAN single point (6 atoms, 1,125 k-points): 23 s on 4 vCPUs (AMD EPYC).", "Together these used 7.7 vCPU-minutes."]}}